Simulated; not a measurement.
{"material": "amorphous Zr₀.₈Hf₀.₂O₂ on InAs", "family": "amorphous insulators on silicon, germanium and other cubic channels", "design": {"channel": "InAs", "host": "Zr", "guest": "Hf", "share": 0.2, "nitrogen": 0}, "what": "one periodic stack of amorphous Zr₀.₈Hf₀.₂O₂ and InAs(001), with two interfaces", "formula": "Hf10In48Zr40As40O112", "method": "A stack is periodic, with two abrupt interfaces on InAs(001), and has no native oxide, interlayer, hydrogen or fixed charge. Both of the channel's faces end in In. The insulator has just enough extra anions to take the electrons of the faces' cut bonds. The insulator was melted and quenched between the faces by the learned potential PET-MAD, with every mass set to 25 u, under restraints that keep the channel whole, its back bonds free of anions, the anions apart and the film unpolarised. Then r²SCAN relaxed it for up to about eight steps at one k-point, with the channel's inner planes held, and lined up the two sides by the potentials at their atoms. The insulator's edges are medians over 6 cells of the glass alone, which PET-MAD quenched and r²SCAN relaxed. They are from PBE0 with 1/ε∞ of exact exchange, in one snapshot of PET-MAD's zero-point and 300 K vibrations. The channel's edges are HSE06's at r²SCAN's lattice, with the valence edge raised as spin–orbit coupling raises r²SCAN's. The code is our DFT code, but for the channel's lattice and spin–orbit shift and the glass's ε∞, which are VASP's.", "check_against_measurements": {"summary": "This method failed its check, against internal photoemission from one group on 12 channels and photoemission from seven groups on silicon. Between channels, a change in the insulator's conduction edge over the channel's valence edge was 0.68 eV off (root mean square), where 0.5 was allowed and predicting no change gives 0.70. A change of insulator was 0.69 eV off for electrons, against 0.64, and 0.87 for holes, against 0.92. Without silica, both were about twice as far off as predicting no change. Against internal photoemission, the conduction edges of insulators other than silica lay 0.5 eV too low on silicon, on average, and 0.5 eV too high on germanium. Barriers for holes were 0.7 eV too high on average, and Al₂O₃'s and HfO₂'s on silicon 0.9 to 2.3 eV too high. Nine of the alloy channels weren't compared, SiGe among them. The channel's gap, which the barrier for electrons subtracts, is unchecked, as are the density, the permittivity and the bonds.", "properties": {}}, "caveats": ["The potential feels no long-range field, and it sets where the ions near the interface end up, and so the interface's dipole. Melting eight pairs again in r²SCAN moved their mean barriers by up to 0.7 eV, and the standard errors leave that out.", "A stack has a gap if r²SCAN gives it over 0.3 eV at its one k-point. The others are averaged in, and the mean is unsound if they are the majority.", "By our own rule, a cell is partly crystallised if its cations' strongest Bragg peak is over half a perfect crystal's. Glassy ones have 0.15 to 0.4 of it, and some lie between.", "The hybrid's gaps of these glasses can miss those of real films by about 2 eV either way. Silica's is 9.9 eV against a measured 8.9 (Afanas'ev and Stesmans, 2000)."], "this_stack": {"electron_barrier_ev": 2.952, "hole_barrier_ev": 2.338, "r2scan_gap_at_one_k_point_ev": 1.191}, "mean_of_all_stacks": {"electron_barrier_ev": 2.753, "hole_barrier_ev": 2.535, "percent_with_a_gap": 100.0}, "partly_crystallised": false, "strongest_bragg_peak_of_the_cations": 0.19, "mean_atom_of_the_channel_faces": {"bonds_to_insulator_anions": 2.312, "bonds_to_insulator_cations": 0.25, "bonds_along_the_face": 0.0, "share_with_under_four_bonds": 0.0}, "largest_force_left_ev_angstrom": 0.117, "quench_ps": 14.1, "structure_from_learned_potential": {"lattice_angstrom": [[12.219, 0.0, 0.0], [0.0, 12.219, 0.0], [0.0, 0.0, 31.954]], "sites_fractional": [["In", 0.9984, 0.0141, 0.4808], ["In", 0.2369, 0.2195, 0.4823], ["In", 0.0023, 0.5143, 0.4736], ["In", 0.2463, 0.7628, 0.4656], ["In", 0.4997, 0.0109, 0.477], ["In", 0.7681, 0.3224, 0.4854], ["In", 0.4986, 0.5388, 0.4683], ["In", 0.7841, 0.7621, 0.4941], ["As", 0.1236, 0.3663, 0.4354], ["As", 0.3778, 0.1332, 0.4283], ["As", 0.1109, 0.8895, 0.4274], ["As", 0.3609, 0.6304, 0.419], ["As", 0.6263, 0.3952, 0.4295], ["As", 0.8685, 0.1522, 0.4399], ["As", 0.6428, 0.8772, 0.438], ["As", 0.876, 0.6423, 0.4301], ["In", 0.9984, 0.2499, 0.3839], ["In", 0.2545, 0.003, 0.3822], ["In", 1.0, 0.7532, 0.3803], ["In", 0.2399, 0.4872, 0.3811], ["In", 0.5057, 0.258, 0.3821], ["In", 0.7542, 0.0056, 0.3864], ["In", 0.512, 0.7621, 0.3836], ["In", 0.7579, 0.5115, 0.3815], ["As", 0.125, 0.125, 0.3346], ["As", 0.375, 0.375, 0.3346], ["As", 0.125, 0.625, 0.3346], ["As", 0.375, 0.875, 0.3346], ["As", 0.625, 0.125, 0.3346], ["As", 0.875, 0.375, 0.3346], ["As", 0.625, 0.625, 0.3346], ["As", 0.875, 0.875, 0.3346], ["In", 0.0, 0.0, 0.2868], ["In", 0.25, 0.25, 0.2868], ["In", 0.0, 0.5, 0.2868], ["In", 0.25, 0.75, 0.2868], ["In", 0.5, 0.0, 0.2868], ["In", 0.75, 0.25, 0.2868], ["In", 0.5, 0.5, 0.2868], ["In", 0.75, 0.75, 0.2868], ["As", 0.125, 0.375, 0.239], ["As", 0.375, 0.125, 0.239], ["As", 0.125, 0.875, 0.239], ["As", 0.375, 0.625, 0.239], ["As", 0.625, 0.375, 0.239], ["As", 0.875, 0.125, 0.239], ["As", 0.625, 0.875, 0.239], ["As", 0.875, 0.625, 0.239], ["In", 0.0, 0.25, 0.1912], ["In", 0.25, 0.0, 0.1912], ["In", 0.0, 0.75, 0.1912], ["In", 0.25, 0.5, 0.1912], ["In", 0.5, 0.25, 0.1912], ["In", 0.75, 0.0, 0.1912], ["In", 0.5, 0.75, 0.1912], ["In", 0.75, 0.5, 0.1912], ["As", 0.125, 0.125, 0.1434], ["As", 0.375, 0.375, 0.1434], ["As", 0.125, 0.625, 0.1434], ["As", 0.375, 0.875, 0.1434], ["As", 0.625, 0.125, 0.1434], ["As", 0.875, 0.375, 0.1434], ["As", 0.625, 0.625, 0.1434], ["As", 0.875, 0.875, 0.1434], ["In", 0.0047, 0.9951, 0.0958], ["In", 0.252, 0.2476, 0.0949], ["In", 0.0139, 0.4872, 0.0949], ["In", 0.2539, 0.7434, 0.0936], ["In", 0.5025, 0.9978, 0.0955], ["In", 0.7554, 0.2482, 0.0964], ["In", 0.4979, 0.502, 0.0965], ["In", 0.7446, 0.7542, 0.0981], ["As", 0.1376, 0.365, 0.0405], ["As", 0.3816, 0.1242, 0.0473], ["As", 0.1164, 0.86, 0.0469], ["As", 0.3912, 0.6299, 0.044], ["As", 0.6162, 0.3628, 0.0518], ["As", 0.8898, 0.1312, 0.0485], ["As", 0.6174, 0.8657, 0.0468], ["As", 0.875, 0.6219, 0.0573], ["In", 0.0372, 0.2066, 0.9941], ["In", 0.2583, 0.9838, 0.0077], ["In", 0.955, 0.7586, 0.0038], ["In", 0.3015, 0.4731, 0.0008], ["In", 0.5091, 0.2407, 0.9968], ["In", 0.7535, 0.9995, 0.0122], ["In", 0.507, 0.7526, 0.9866], ["In", 0.7246, 0.5167, 0.0172], ["O", 0.586, 0.598, 0.7308], ["O", 0.1275, 0.5825, 0.7697], ["O", 0.3222, 0.8802, 0.8514], ["O", 0.3485, 0.9356, 0.5695], ["Hf", 0.1494, 0.7975, 0.6653], ["Zr", 0.3889, 0.0452, 0.8509], ["O", 0.9359, 0.4095, 0.7826], ["O", 0.5071, 0.5531, 0.8106], ["Hf", 0.8485, 0.8639, 0.9209], ["O", 0.6614, 0.2792, 0.5327], ["O", 0.4555, 0.5701, 0.6189], ["O", 0.4723, 0.8206, 0.7369], ["O", 0.9216, 0.9939, 0.8953], ["O", 0.1641, 0.0978, 0.9739], ["O", 0.3777, 0.1988, 0.6946], ["O", 0.1215, 0.6443, 0.6859], ["O", 0.5527, 0.4284, 0.6837], ["O", 0.812, 0.3831, 0.5784], ["O", 0.7345, 0.1285, 0.7677], ["O", 0.2945, 0.2314, 0.7668], ["O", 0.2119, 0.2997, 0.918], ["O", 0.0326, 0.0128, 0.5876], ["Zr", 0.5269, 0.4481, 0.7464], ["Zr", 0.1806, 0.1419, 0.9112], ["Zr", 0.585, 0.8957, 0.7004], ["O", 0.9527, 0.8036, 0.8714], ["Zr", 0.4138, 0.7653, 0.6387], ["O", 0.5535, 0.9228, 0.5332], ["Zr", 0.9418, 0.6312, 0.6648], ["O", 0.8541, 0.8784, 0.6223], ["O", 0.8026, 0.4718, 0.9623], ["Zr", 0.1115, 0.0518, 0.7332], ["O", 0.4855, 0.7881, 0.9208], ["O", 0.3655, 0.9968, 0.791], ["O", 0.7035, 0.6477, 0.8082], ["O", 0.2286, 0.5365, 0.9494], ["Zr", 0.9051, 0.2247, 0.7836], ["O", 0.4447, 0.1376, 0.6211], ["O", 0.902, 0.062, 0.8189], ["O", 0.2427, 0.6166, 0.862], ["O", 0.3331, 0.6864, 0.7849], ["O", 0.5444, 0.3252, 0.5989], ["O", 0.8658, 0.2636, 0.7259], ["Zr", 0.1755, 0.2608, 0.8114], ["O", 0.7704, 0.1654, 0.9059], ["Zr", 0.9354, 0.3807, 0.6222], ["O", 0.2792, 0.7149, 0.5281], ["O", 0.911, 0.0947, 0.6595], ["O", 0.4968, 0.6792, 0.5065], ["O", 0.664, 0.4098, 0.7832], ["O", 0.0093, 0.1979, 0.9295], ["O", 0.8876, 0.7048, 0.9459], ["O", 0.5328, 0.0077, 0.8833], ["Zr", 0.5326, 0.0297, 0.5819], ["O", 0.493, 0.9311, 0.64], ["O", 0.4975, 0.0329, 0.7106], ["Hf", 0.636, 0.0985, 0.923], ["O", 0.8204, 0.2778, 0.6435], ["O", 0.6495, 0.6431, 0.9768], ["O", 0.5733, 0.7453, 0.6661], ["Hf", 0.7005, 0.2624, 0.5974], ["O", 0.6752, 0.1029, 0.5903], ["O", 0.6919, 0.6218, 0.5241], ["O", 0.9279, 0.5493, 0.6064], ["O", 0.064, 0.1679, 0.7764], ["O", 0.2089, 0.4703, 0.697], ["O", 0.1357, 0.9635, 0.7875], ["Zr", 0.066, 0.1243, 0.6339], ["Zr", 0.4214, 0.1269, 0.7546], ["O", 0.9729, 0.7894, 0.6985], ["O", 0.5264, 0.796, 0.8296], ["Zr", 0.212, 0.4538, 0.8986], ["O", 0.4979, 0.4625, 0.528], ["O", 0.4355, 0.392, 0.9702], ["O", 0.3608, 0.4803, 0.7565], ["O", 0.0761, 0.6039, 0.5185], ["Zr", 0.5481, 0.5984, 0.5617], ["Zr", 0.3129, 0.849, 0.9154], ["O", 0.3469, 0.8601, 0.9779], ["O", 0.0461, 0.2701, 0.6085], ["O", 0.2724, 0.0341, 0.7203], ["Zr", 0.0162, 0.9451, 0.8371], ["O", 0.1869, 0.7853, 0.7355], ["Zr", 0.2727, 0.8541, 0.7892], ["Zr", 0.4216, 0.8147, 0.5306], ["Zr", 0.9496, 0.8542, 0.5728], ["O", 0.4897, 0.1273, 0.5307], ["O", 0.0092, 0.2894, 0.8453], ["O", 0.4932, 0.7495, 0.5834], ["O", 0.3591, 0.6468, 0.684], ["O", 0.0559, 0.5176, 0.8836], ["O", 0.0386, 0.7448, 0.6181], ["O", 0.1317, 0.1932, 0.6907], ["O", 0.1512, 0.0831, 0.5112], ["Hf", 0.4859, 0.2798, 0.6565], ["O", 0.257, 0.7164, 0.6189], ["O", 0.9366, 0.6084, 0.7341], ["O", 0.9583, 0.6301, 0.8228], ["Zr", 0.6238, 0.5879, 0.6647], ["Zr", 0.0288, 0.7244, 0.7596], ["O", 0.6767, 0.5577, 0.6009], ["O", 0.078, 0.9625, 0.6761], ["O", 0.2819, 0.1715, 0.8524], ["Zr", 0.5044, 0.3916, 0.9098], ["Zr", 0.3386, 0.5368, 0.8201], ["O", 0.6354, 0.1046, 0.9849], ["O", 0.5078, 0.1373, 0.8138], ["O", 0.117, 0.8457, 0.5524], ["Zr", 0.2979, 0.5244, 0.6389], ["O", 0.6082, 0.5199, 0.9011], ["O", 0.2989, 0.8768, 0.6635], ["Zr", 0.0348, 0.4687, 0.7357], ["O", 0.2247, 0.0705, 0.6203], ["Zr", 0.9006, 0.9334, 0.6775], ["O", 0.3033, 0.0175, 0.9121], ["Zr", 0.7908, 0.9672, 0.7738], ["Zr", 0.1528, 0.6675, 0.566], ["Zr", 0.0932, 0.687, 0.8691], ["O", 0.3694, 0.8873, 0.4771], ["O", 0.6784, 0.8422, 0.7533], ["O", 0.8624, 0.4576, 0.5063], ["O", 0.5298, 0.2286, 0.9292], ["O", 0.742, 0.986, 0.6992], ["Zr", 0.1929, 0.9896, 0.5627], ["O", 0.1233, 0.7842, 0.8189], ["Zr", 0.6352, 0.2463, 0.8034], ["Hf", 0.8241, 0.7399, 0.8308], ["O", 0.8966, 0.9077, 0.5145], ["Hf", 0.8119, 0.5505, 0.559], ["O", 0.7439, 0.8921, 0.8321], ["O", 0.2219, 0.4113, 0.8303], ["O", 0.8718, 0.7122, 0.55], ["Hf", 0.3577, 0.0346, 0.6626], ["O", 0.7, 0.9374, 0.9264], ["O", 0.8057, 0.5128, 0.8682], ["O", 0.915, 0.8349, 0.7889], ["Zr", 0.5596, 0.7244, 0.7751], ["O", 0.7388, 0.7434, 0.8894], ["O", 0.7798, 0.621, 0.6719], ["O", 0.583, 0.3427, 0.8539], ["O", 0.331, 0.2943, 0.5259], ["O", 0.8758, 0.9026, 0.9816], ["Hf", 0.9166, 0.1573, 0.8798], ["O", 0.1932, 0.5228, 0.5937], ["O", 0.6373, 0.2146, 0.6642], ["O", 0.3816, 0.4564, 0.8793], ["Zr", 0.6529, 0.5002, 0.8369], ["Zr", 0.6002, 0.8501, 0.879], ["O", 0.3393, 0.3656, 0.6515], ["O", 0.5283, 0.2729, 0.752], ["Zr", 0.2445, 0.3067, 0.7088], ["O", 0.976, 0.4602, 0.6764], ["O", 0.1626, 0.7897, 0.9116], ["Zr", 0.4851, 0.2945, 0.54], ["Zr", 0.7794, 0.1647, 0.6911], ["O", 0.9294, 0.0085, 0.7388], ["O", 0.1367, 0.3515, 0.7557], ["Zr", 0.9446, 0.4573, 0.8422], ["Hf", 0.2586, 0.6153, 0.7306], ["O", 0.088, 0.0786, 0.864], ["Zr", 0.7549, 0.5931, 0.9297], ["O", 0.7987, 0.263, 0.83]]}, "structure_after_r2scan": {"lattice_angstrom": [[12.219, 0.0, 0.0], [0.0, 12.219, 0.0], [0.0, 0.0, 31.954]], "sites_fractional": [["In", 0.9967, 0.0095, 0.4796], ["In", 0.2337, 0.2173, 0.4814], ["In", 0.0026, 0.5193, 0.4714], ["In", 0.2155, 0.7356, 0.4737], ["In", 0.4938, 0.0063, 0.4761], ["In", 0.7704, 0.3214, 0.4865], ["In", 0.4901, 0.5319, 0.4671], ["In", 0.7833, 0.7599, 0.4935], ["As", 0.1218, 0.3657, 0.4352], ["As", 0.375, 0.1328, 0.4276], ["As", 0.1136, 0.8834, 0.4293], ["As", 0.3511, 0.6326, 0.4215], ["As", 0.6261, 0.3932, 0.43], ["As", 0.8668, 0.1497, 0.44], ["As", 0.6405, 0.8754, 0.4377], ["As", 0.8717, 0.6432, 0.4288], ["In", 0.9969, 0.2483, 0.3842], ["In", 0.2528, 0.9991, 0.3834], ["In", 0.0006, 0.7541, 0.3806], ["In", 0.2402, 0.4869, 0.3815], ["In", 0.5052, 0.257, 0.3826], ["In", 0.7521, 0.0034, 0.3867], ["In", 0.5069, 0.7593, 0.3855], ["In", 0.7557, 0.5087, 0.3816], ["As", 0.125, 0.125, 0.3346], ["As", 0.375, 0.375, 0.3346], ["As", 0.125, 0.625, 0.3346], ["As", 0.375, 0.875, 0.3346], ["As", 0.625, 0.125, 0.3346], ["As", 0.875, 0.375, 0.3346], ["As", 0.625, 0.625, 0.3346], ["As", 0.875, 0.875, 0.3346], ["In", 0.0, 0.0, 0.2868], ["In", 0.25, 0.25, 0.2868], ["In", 0.0, 0.5, 0.2868], ["In", 0.25, 0.75, 0.2868], ["In", 0.5, 0.0, 0.2868], ["In", 0.75, 0.25, 0.2868], ["In", 0.5, 0.5, 0.2868], ["In", 0.75, 0.75, 0.2868], ["As", 0.125, 0.375, 0.239], ["As", 0.375, 0.125, 0.239], ["As", 0.125, 0.875, 0.239], ["As", 0.375, 0.625, 0.239], ["As", 0.625, 0.375, 0.239], ["As", 0.875, 0.125, 0.239], ["As", 0.625, 0.875, 0.239], ["As", 0.875, 0.625, 0.239], ["In", 0.0, 0.25, 0.1912], ["In", 0.25, 0.0, 0.1912], ["In", 0.0, 0.75, 0.1912], ["In", 0.25, 0.5, 0.1912], ["In", 0.5, 0.25, 0.1912], ["In", 0.75, 0.0, 0.1912], ["In", 0.5, 0.75, 0.1912], ["In", 0.75, 0.5, 0.1912], ["As", 0.125, 0.125, 0.1434], ["As", 0.375, 0.375, 0.1434], ["As", 0.125, 0.625, 0.1434], ["As", 0.375, 0.875, 0.1434], ["As", 0.625, 0.125, 0.1434], ["As", 0.875, 0.375, 0.1434], ["As", 0.625, 0.625, 0.1434], ["As", 0.875, 0.875, 0.1434], ["In", 0.0041, 0.9951, 0.0949], ["In", 0.2508, 0.2477, 0.0941], ["In", 0.0144, 0.4863, 0.0945], ["In", 0.2529, 0.7441, 0.0931], ["In", 0.5032, 0.9962, 0.0949], ["In", 0.7553, 0.2479, 0.0959], ["In", 0.4984, 0.5011, 0.0959], ["In", 0.7467, 0.7518, 0.0975], ["As", 0.1349, 0.3633, 0.039], ["As", 0.379, 0.1209, 0.0469], ["As", 0.1134, 0.8572, 0.0454], ["As", 0.3901, 0.6288, 0.0433], ["As", 0.6132, 0.3585, 0.0507], ["As", 0.888, 0.1301, 0.0468], ["As", 0.6157, 0.8603, 0.0463], ["As", 0.8743, 0.6181, 0.0559], ["In", 0.0341, 0.2053, 0.9913], ["In", 0.2548, 0.9824, 0.0065], ["In", 0.9536, 0.7527, 0.0015], ["In", 0.3021, 0.4692, 0.0001], ["In", 0.5059, 0.2339, 0.9955], ["In", 0.7514, 0.9952, 0.012], ["In", 0.5056, 0.7477, 0.9852], ["In", 0.7228, 0.5121, 0.0164], ["O", 0.5838, 0.5877, 0.7294], ["O", 0.1168, 0.5709, 0.7664], ["O", 0.3192, 0.8714, 0.8504], ["O", 0.3506, 0.9326, 0.5674], ["Hf", 0.1468, 0.7901, 0.6646], ["Zr", 0.382, 0.0378, 0.8493], ["O", 0.9222, 0.4022, 0.7834], ["O", 0.5052, 0.5413, 0.8082], ["Hf", 0.8426, 0.8568, 0.9199], ["O", 0.6595, 0.2754, 0.5319], ["O", 0.4578, 0.5651, 0.6192], ["O", 0.473, 0.8113, 0.736], ["O", 0.9119, 0.9865, 0.8936], ["O", 0.1599, 0.095, 0.9724], ["O", 0.3717, 0.1898, 0.6929], ["O", 0.1161, 0.6364, 0.684], ["O", 0.5493, 0.4194, 0.6833], ["O", 0.8143, 0.3742, 0.5759], ["O", 0.7348, 0.1243, 0.7638], ["O", 0.2858, 0.2227, 0.7643], ["O", 0.2071, 0.2945, 0.9173], ["O", 0.0322, 0.0041, 0.5847], ["Zr", 0.5221, 0.4387, 0.7461], ["Zr", 0.1744, 0.1366, 0.9094], ["Zr", 0.5815, 0.8887, 0.6988], ["O", 0.9483, 0.7968, 0.87], ["Zr", 0.4134, 0.7558, 0.6372], ["O", 0.5551, 0.9165, 0.5323], ["Zr", 0.9378, 0.6236, 0.6635], ["O", 0.8552, 0.8655, 0.6201], ["O", 0.8, 0.4652, 0.9615], ["Zr", 0.1072, 0.0438, 0.7319], ["O", 0.4795, 0.7789, 0.9194], ["O", 0.3589, 0.9875, 0.7895], ["O", 0.7041, 0.6364, 0.8069], ["O", 0.2312, 0.5328, 0.9484], ["Zr", 0.9011, 0.2169, 0.7832], ["O", 0.4432, 0.1283, 0.6207], ["O", 0.8974, 0.0522, 0.8168], ["O", 0.2382, 0.609, 0.8606], ["O", 0.3238, 0.6758, 0.7834], ["O", 0.5423, 0.3164, 0.5986], ["O", 0.8744, 0.2573, 0.7242], ["Zr", 0.1702, 0.2567, 0.8092], ["O", 0.7632, 0.1554, 0.9072], ["Zr", 0.9355, 0.3717, 0.6203], ["O", 0.2868, 0.7059, 0.5332], ["O", 0.9078, 0.0855, 0.6572], ["O", 0.5003, 0.673, 0.5045], ["O", 0.6612, 0.3973, 0.7822], ["O", 0.0033, 0.1919, 0.927], ["O", 0.8849, 0.6973, 0.9441], ["O", 0.5262, 0.9976, 0.8817], ["Zr", 0.5307, 0.0214, 0.5805], ["O", 0.4911, 0.9217, 0.6391], ["O", 0.4929, 0.0245, 0.7096], ["Hf", 0.6284, 0.0879, 0.9227], ["O", 0.82, 0.2707, 0.6421], ["O", 0.6466, 0.6366, 0.9752], ["O", 0.5706, 0.736, 0.6652], ["Hf", 0.6991, 0.2554, 0.5964], ["O", 0.6727, 0.0973, 0.5891], ["O", 0.6954, 0.6274, 0.5259], ["O", 0.9319, 0.5418, 0.6043], ["O", 0.0593, 0.1595, 0.775], ["O", 0.2099, 0.463, 0.693], ["O", 0.1311, 0.954, 0.7856], ["Zr", 0.0643, 0.1136, 0.6321], ["Zr", 0.4135, 0.1179, 0.7529], ["O", 0.97, 0.7816, 0.6964], ["O", 0.5245, 0.7799, 0.8282], ["Zr", 0.2113, 0.4487, 0.8982], ["O", 0.4982, 0.458, 0.5272], ["O", 0.4337, 0.3861, 0.9689], ["O", 0.3549, 0.47, 0.7554], ["O", 0.1039, 0.6209, 0.5056], ["Zr", 0.549, 0.5949, 0.5605], ["Zr", 0.3082, 0.8425, 0.9147], ["O", 0.3447, 0.8602, 0.9763], ["O", 0.0436, 0.259, 0.6063], ["O", 0.2677, 0.0241, 0.7183], ["Zr", 0.0129, 0.9376, 0.8358], ["O", 0.1815, 0.7758, 0.7339], ["Zr", 0.2674, 0.8432, 0.7886], ["Zr", 0.4224, 0.8091, 0.5273], ["Zr", 0.9524, 0.847, 0.5705], ["O", 0.4881, 0.1226, 0.5301], ["O", 0.0033, 0.2807, 0.8426], ["O", 0.4918, 0.7436, 0.582], ["O", 0.3531, 0.6387, 0.6829], ["O", 0.054, 0.5115, 0.8843], ["O", 0.0419, 0.7398, 0.6155], ["O", 0.1283, 0.1844, 0.6886], ["O", 0.15, 0.0792, 0.5097], ["Hf", 0.4846, 0.2698, 0.6562], ["O", 0.2552, 0.7035, 0.6175], ["O", 0.9287, 0.6017, 0.7319], ["O", 0.955, 0.6211, 0.8223], ["Zr", 0.6184, 0.5773, 0.6634], ["Zr", 0.0246, 0.7155, 0.7577], ["O", 0.6751, 0.5448, 0.5994], ["O", 0.0745, 0.9542, 0.6742], ["O", 0.273, 0.1645, 0.8499], ["Zr", 0.5011, 0.3837, 0.9085], ["Zr", 0.3354, 0.5296, 0.8188], ["O", 0.6281, 0.0953, 0.9845], ["O", 0.502, 0.1274, 0.8123], ["O", 0.1193, 0.8385, 0.548], ["Zr", 0.2975, 0.5155, 0.6373], ["O", 0.6053, 0.5114, 0.8993], ["O", 0.2959, 0.8674, 0.6606], ["Zr", 0.0155, 0.4562, 0.7358], ["O", 0.2225, 0.0611, 0.6183], ["Zr", 0.8959, 0.9246, 0.6753], ["O", 0.2963, 0.0116, 0.9098], ["Zr", 0.7893, 0.9596, 0.772], ["Zr", 0.1539, 0.6597, 0.5675], ["Zr", 0.0894, 0.68, 0.8686], ["O", 0.3652, 0.8827, 0.4765], ["O", 0.679, 0.833, 0.751], ["O", 0.8665, 0.4593, 0.5057], ["O", 0.5239, 0.2199, 0.9278], ["O", 0.7396, 0.9779, 0.6972], ["Zr", 0.195, 0.9825, 0.5599], ["O", 0.1192, 0.7749, 0.8174], ["Zr", 0.6294, 0.2357, 0.8025], ["Hf", 0.821, 0.7336, 0.8297], ["O", 0.8943, 0.9016, 0.513], ["Hf", 0.8127, 0.5459, 0.5588], ["O", 0.7384, 0.8835, 0.8296], ["O", 0.2167, 0.4056, 0.8291], ["O", 0.8866, 0.7008, 0.5465], ["Hf", 0.3542, 0.0255, 0.6608], ["O", 0.6928, 0.9274, 0.9252], ["O", 0.8029, 0.5017, 0.868], ["O", 0.9106, 0.8259, 0.7869], ["Zr", 0.5643, 0.716, 0.773], ["O", 0.7344, 0.736, 0.8878], ["O", 0.7768, 0.6121, 0.6685], ["O", 0.5784, 0.3333, 0.8526], ["O", 0.3306, 0.2923, 0.5239], ["O", 0.87, 0.8952, 0.9805], ["Hf", 0.9058, 0.1484, 0.8785], ["O", 0.1899, 0.5125, 0.5913], ["O", 0.6379, 0.209, 0.6642], ["O", 0.3787, 0.4495, 0.8779], ["Zr", 0.6503, 0.4902, 0.8355], ["Zr", 0.5937, 0.8404, 0.8775], ["O", 0.3404, 0.3577, 0.6494], ["O", 0.5197, 0.2648, 0.7513], ["Zr", 0.2395, 0.2997, 0.7064], ["O", 0.9702, 0.4521, 0.675], ["O", 0.1578, 0.7829, 0.9108], ["Zr", 0.4839, 0.2894, 0.5393], ["Zr", 0.7803, 0.159, 0.6906], ["O", 0.9269, 0.0, 0.7366], ["O", 0.1293, 0.3467, 0.753], ["Zr", 0.943, 0.4522, 0.843], ["Hf", 0.2512, 0.6027, 0.7288], ["O", 0.0819, 0.0672, 0.8634], ["Zr", 0.7516, 0.5855, 0.9286], ["O", 0.7913, 0.2436, 0.8305]]}, "definitions": "The barrier for holes is the channel's valence edge less the insulator's, and that for electrons is the insulator's conduction edge less the channel's. By our own rule, the glass's valence edge passes over one filled level for every 20 anions, which in oxides usually puts it 0.2 to 0.7 eV under the highest, and with nitrogen can put it further. Its conduction edge passes over up to as many empty levels that are spread over fewer than ten atoms.", "run_times": ["r²SCAN and HSE06 on the channel's crystal in our DFT code (8 atoms): 52 s on 16 vCPUs (AMD EPYC).", "melt, quench and vibrations of the glass with PET-MAD, 6 runs (105 atoms): 776 to 2,480 s each on 4 vCPUs (AMD EPYC, Intel Xeon).", "r²SCAN relaxation of the glass in our DFT code, 6 runs (105 atoms): 126 to 591 s each on 16 vCPUs (AMD EPYC, Intel Xeon).", "levels of the glass in our DFT code, once with HSE06 and twice with dielectric-dependent PBE0, 6 runs (105 atoms): 230 to 538 s each on 16 vCPUs (AMD EPYC, Intel Xeon).", "melt and quench of the insulator on the channel with PET-MAD, 10 runs (250 atoms): 624 to 1,853 s each on 16 vCPUs (AMD EPYC, Intel Xeon).", "r²SCAN relaxation of the stack in our DFT code, 10 runs (250 atoms): 372 to 615 s each on 16 vCPUs (AMD EPYC, Intel Xeon)."]}